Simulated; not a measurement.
{"formula": "SrMgZn2", "space_group": "Pnma", "property": "optical response and colour of a metal", "method": {"name": "r²SCAN", "program": "dft", "known_error": "In our tests on 21 metals, its reflectance near 633 nm missed the measured one by 4 percentage points in the median, but by 19 to 28 in copper, TiN and AuAl₂, and in an earlier test by 38 in VN."}, "notes": ["The spectrum is that of independent particles, without local fields or spin–orbit coupling. The free electrons' damping isn't calculated, but taken as 0.1 eV. The transitions between bands are smeared by 0.1 eV, and their lifetimes, which would smooth peaks and dips, are left out.", "A reflectance is a flat surface's at normal incidence, and the colour is that of its mirror reflection in daylight. They and ε are means over polarisations. The film is free-standing and has that mean ε, and the sunlight is AM1.5G. The sphere is far smaller than the wavelength, and a value for a range is a mean over photon energy. The dip is the lowest clear local minimum from 390 to 750 nm, and its place is only rough.", "The lowest plasmon is taken as the first energy at which ε₁ rises through zero with an ε₂ under 2, or under 5 if that zero is sharp. The strongest peak of energy loss can lie far higher. Over 8 eV ε₁ often grazes zero, so the plasmon can be many eV wide, and another zero could have counted. Its energy hasn't been tested against measurement."], "values": {"unscreened_plasma_energy_of_free_electrons_eV": 4.05, "least_unscreened_plasma_energy_over_polarisations_eV": 3.31, "polarisation_of_plasmon_and_onset": "along b", "lowest_plasmon_eV": 10.42, "interband_onset_eV": null, "reflectance_percent": {"450 nm": 60, "550 nm": 70, "633 nm": 75, "650 nm": 75}, "permittivity_at_633_nm": {"ε1": -13, "ε2": 9.8}, "dip_in_reflectance": {"wavelength_nm": 420, "reflectance_percent": 56}, "interband_ε2": {"0.5 eV": 111, "0.75 eV": 57, "1 eV": 36, "1.25 eV": 23, "1.5 eV": 17, "2 eV": 9.1, "3 eV": 6.3, "5 eV": 3.1}, "plasmonic_quality_−ε1/ε2_at_633_nm": 1.4, "colour_CIELAB": {"L*": 87, "a*": 0, "b*": 8, "C*": 8}, "sunlight_absorbed_by_an_opaque_piece_percent": 26, "daylight_through_a_10_nm_film_percent": 40, "width_of_hyperbolic_range_eV": 0.0, "absorption_of_a_small_sphere_in_water_um2_per_um3": {"400 to 700 nm": 28, "700 to 1350 nm": 3.9}, "mean_interband_ε2_from_800_to_2500_nm": 42}, "structure": {"cell": {"a": 8.244, "b": 4.321, "c": 11.124}, "sites": [["Sr", "4c", 0.1422, 0.25, 0.1368], ["Mg", "4c", 0.4943, 0.25, 0.8956], ["Zn", "4c", 0.1668, 0.25, 0.8256], ["Zn", "4c", 0.2352, 0.25, 0.4239]], "relaxed_in": "r²SCAN", "starting_structure": "a calculated one from the Alexandria database"}, "ground_state": {"method": "r²SCAN", "program": "dft", "energy_above_hull_meV_per_atom": 13, "magnetic_order": "none"}, "notes_on_the_results": {"notes": ["The free electrons' plasma energy is 4.05 eV (3.5 along a, 5.1 along b and 3.3 along c). The plasmon is given for light polarised along b, where the crystal conducts best. With the transitions between bands, the lowest plasmon lies at 10.42 eV, where that polarisation's ε₁ rises through zero and ε₂, with the free electrons' part, is 0.40.", "For light polarised along b, the ε₂ of the transitions between bands is already over 1 at 0.3 eV, the lowest energy that is looked at, so no onset is given. A clear window, in which it stays under 1 just above the plasmon, is looked for only where the plasmon lies under 5 eV.", "At 633 nm, by axis, ε is −9.7 + 9.3i along a, −17 + 6.6i along b and −13 + 13i along c. Depending on the polarisation, it reflects 68% along a, 85% along b and 71% along c, a contrast of 17 points.", "The absorption of a small sphere of it in water has no strong, clear peak between 0.5 and 5 eV, but rises to 135 μm² per μm³ by 5 eV. The sphere's plasmon needs ε₁ near −3.5 and a small ε₂."]}, "run_times": {"this_property": ["r²SCAN single point with independent-particle optics (16 atoms, 168 k-points, 84-point k-mesh for the optics, 221 bands, k·p interpolation between the k-points): 68 s on 16 vCPUs (AMD EPYC)."]}}